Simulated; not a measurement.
{"material": "ErH₂ on β-Ga₂O₃(100)", "family": "contacts to zinc oxide and gallium oxide", "design": {"semiconductor": "beta-Ga2O3", "face": "(100)", "contact": "ErH2"}, "name": "ErH₂ on β-Ga₂O₃(100)", "semiconductor": "beta-Ga2O3", "semiconductor_face": "(100)", "contact": "ErH2", "contact_structure": "relaxed from COD 9009012", "contact_space_group": "Fm-3m", "spin": "none, so any magnetic order is left out", "terminating_element": null, "segregated_element": null, "method": "Periodic cells of alternating semiconductor and contact, each with two interfaces and its own orientation of the contact, which takes the strain. The learned potential PET-MAD chose each cell's endings and arrangement. Our DFT code then relaxed all but the semiconductor's middle in r²SCAN (PAW, 480 eV). A barrier joins r²SCAN's Fermi level to the bulk's HSE06 band edges through the electrostatic potential in that middle. It and the interface energy are means of the cell's two interfaces. The interface energy is against the bulk semiconductor and the strained contact, whose strain energy is the learned potential's, at the chemical potentials given, which are in the middle of any range that is left free, and against the pure element for any added atoms. That with no reservoir has each cell at the potentials that favour it least, of those that the two crystals allow. A relaxation has settled once its forces are under 0.12 eV/Å and the next step promises under 0.03 eV, or once they are under 0.35 eV/Å and two steps have gained under 0.03 eV.", "check_against_measurements": {"summary": "This method failed its comparison with measurements on such contacts. Against published electron barriers of 28 contacts on ZnO and β-Ga₂O₃, it was 0.57 eV off (root mean square), and 0.28 eV too low on average. The difference between two contacts was 0.75 eV off, which is worse than the 0.25 eV of predicting none, as it makes barriers vary with the metal far more than measured ones do. Compounds and interface energies are unchecked. That comparison came before the search was made to favour stoichiometric faces, and a rerun of most of its cases was still worse than predicting none. The calculated gaps of ZnO and β-Ga₂O₃ are only 2.50 and 4.19 eV, against a measured 3.35 (as quoted in Allen's thesis, University of Canterbury, 2008) and 4.88 (as quoted by Mock et al., Physical Review B 96, 245205, 2017), so hole barriers are probably too low. So these values are this method's, and aren't known to be a real contact's.", "properties": {}}, "known_limit": "Where our DFT code holds a lanthanide's 4f shell in the core, it uses pslibrary's PAW files with an added f projector. That projector was set by agreement with VASP, so a repeat in VASP isn't wholly independent.", "notes": ["the 4f electrons of Er are held in the core, as for a trivalent atom", "every interface is clean and at 0 K; the search lets the outer 3 to 4 Å of each crystal mix, which for a reactive metal can take up most or all of the contact, as that may be only 11 Å thick", "the search is short and can miss the lowest arrangement, and the barriers have no image lowering or band bending", "the k-mesh is shifted to leave out the zone's centre, so states at a band's very edge aren't sampled; a negative barrier means that the Fermi level lies in the band, and its size is rough", "the learned potential was given Y in place of Er", "in choosing the cells, any more or less O than a stoichiometric face has was priced at whichever end of the semiconductor's range of chemical potentials favours it least"], "caution": "Some of these results are doubtful; see the notes after them.", "electron_barrier_eV": 0.02, "hole_barrier_eV": 4.17, "hse06_band_gap_eV": 4.19, "interface_energy_J_per_m2": -3.11, "interface_energy_with_no_reservoir_J_per_m2": -0.65, "values_are": "means over the cells", "cells_without_a_result": 0, "barrier_standard_error_eV": 0.27, "barrier_standard_error_is": "from the 0.27 eV by which such a contact's cells usually scatter", "chemical_potentials_against_the_elements_eV": {"Ga": -2.61, "O": -1.74, "Er": -1.21, "H": -0.61}, "cells": [{"contact_face": "(100)", "contact_strains_percent": [6.6, 1.8], "area_angstrom2": 70.6, "formula": "H50Er30Ga64O105", "electron_barrier_eV": 0.02, "hole_barrier_eV": 4.17, "interface_energy_J_per_m2": -3.11, "rough_electron_barriers_at_the_semiconductors_upper_and_lower_faces_from_the_field_in_its_middle_eV": [0.25, -0.21], "k_mesh": [4, 4, 1], "largest_force_eV_per_angstrom": 0.089, "relaxation_settled": true, "thickest_mixed_layer_angstrom": 2.3, "contact_atoms": 80, "contact_atoms_over_3.6_angstrom_from_the_semiconductors": 41, "structure_from_the_learned_potential": {"lattice_angstrom": [[6.077, 5.808, 0.0], [-6.077, 5.808, 0.0], [-0.679, -2.304, 39.778]], "species": ["Er", "Er", "Er", "H", "H", "Er", "Er", "H", "H", "H", "H", "H", "H", "H", "H", "O", "O", "Er", "Er", "Er", "Er", "O", "Er", "O", "O", "O", "O", "O", "O", "Ga", "Ga", "Ga", "Ga", "Ga", "Ga", "O", "O", "O", "O", "O", "O", "O", "O", "Ga", "Ga", "Ga", "Ga", "Ga", "Ga", "O", "Ga", "O", "Ga", "O", "O", "O", "O", "O", "O", "O", "O", "O", "O", "O", "O", "O", "O", "Ga", "Ga", "Ga", "Ga", "Ga", "Ga", "Ga", "Ga", "O", "O", "O", "O", "O", "O", "O", "O", "Ga", "Ga", "Ga", "Ga", "Ga", "Ga", "Ga", "Ga", "O", "O", "O", "O", "O", "O", "O", "O", "O", "O", "O", "O", "O", "O", "O", "O", "Ga", "Ga", "Ga", "Ga", "Ga", "Ga", "Ga", "Ga", "O", "O", "O", "O", "O", "O", "O", "O", "Ga", "Ga", "Ga", "Ga", "Ga", "Ga", "Ga", "Ga", "O", "O", "O", "O", "O", "O", "O", "O", "O", "O", "O", "O", "O", "O", "O", "O", "Ga", "Ga", "Ga", "Ga", "Ga", "Ga", "Ga", "Ga", "O", "O", "O", "O", "O", "O", "O", "O", "Ga", "Ga", "Ga", "Ga", "Ga", "Ga", "Ga", "O", "O", "Ga", "O", "O", "O", "O", "O", "O", "Ga", "O", "O", "O", "O", "O", "Er", "Er", "O", "Er", "Er", "O", "O", "Er", "Ga", "H", "H", "H", "H", "H", "H", "H", "H", "H", "Er", "H", "Er", "Er", "Er", "Er", "H", "H", "H", "H", "H", "H", "H", "H", "H", "H", "Er", "Er", "Er", "Er", "Er", "H", "H", "H", "H", "H", "H", "H", "H", "H", "H", "Er", "Er", "Er", "Er", "Er", "H", "H", "H", "H", "H", "H", "H", "H", "H", "H"], "cartesian_positions_angstrom": [[-0.696, 6.64, -15.273], [0.451, 10.12, -15.279], [-1.966, 3.023, -15.202], [0.509, 4.533, -15.353], [-0.488, 0.588, -15.404], [2.813, 5.328, -15.081], [1.609, 2.071, -15.071], [4.778, 4.789, -14.036], [-2.653, 7.068, -14.078], [-1.471, 4.983, -14.017], [3.548, 7.02, -13.887], [-3.677, 3.794, -13.977], [1.018, 6.206, -13.921], [-0.131, 8.424, -13.85], [-4.914, 5.904, -13.91], [-0.268, 2.527, -13.796], [2.282, 3.678, -13.535], [5.377, 6.431, -12.82], [0.314, 4.447, -12.88], [-3.111, 5.479, -12.656], [2.848, 3.008, -11.37], [-1.649, 7.093, -11.398], [0.076, 8.585, -11.364], [-4.547, 6.801, -11.516], [4.69, 4.567, -11.32], [-1.614, 4.306, -11.209], [1.828, 7.399, -11.127], [-4.279, 4.217, -11.127], [-1.465, 1.587, -10.932], [-2.942, 2.821, -10.666], [0.058, 2.866, -10.595], [1.605, 5.649, -10.32], [-1.461, 5.818, -10.001], [-4.528, 5.7, -9.984], [4.53, 5.758, -9.889], [0.085, 5.892, -9.091], [2.981, 2.913, -9.077], [-0.032, 8.731, -9.084], [2.984, 5.912, -8.998], [-2.999, 5.878, -9.019], [0.042, 0.08, -9.011], [-3.015, 2.963, -8.831], [-0.042, 2.906, -8.755], [-1.55, 8.719, -7.997], [1.43, 8.713, -7.915], [1.577, 2.94, -7.836], [-1.551, 2.944, -7.687], [0.024, 5.786, -7.079], [3.021, 5.743, -7.05], [4.55, 4.532, -7.131], [-3.04, 5.772, -7.032], [-4.565, 4.535, -7.075], [0.004, 11.534, -7.023], [1.523, 4.544, -6.989], [-1.509, 4.602, -6.984], [-1.521, 7.179, -6.963], [1.498, 7.164, -6.917], [-4.533, 7.146, -6.91], [4.552, 7.116, -6.879], [-3.042, 5.962, -5.076], [0.005, 0.141, -5.083], [-0.004, 5.968, -5.084], [3.04, 5.955, -5.084], [-3.038, 8.578, -4.931], [0.0, 2.77, -4.931], [0.0, 8.578, -4.931], [3.038, 8.578, -4.931], [-1.519, 7.369, -4.864], [1.519, 1.561, -4.864], [1.519, 7.369, -4.864], [-1.519, 1.561, -4.864], [-3.038, 4.38, -4.054], [0.0, 10.188, -4.054], [0.0, 4.38, -4.054], [3.038, 4.38, -4.054], [-1.519, 4.423, -3.02], [-4.557, 4.423, -3.02], [1.519, 4.423, -3.02], [4.557, 4.423, -3.02], [-1.519, 7.234, -2.931], [-4.557, 7.234, -2.931], [1.519, 7.234, -2.931], [4.557, 7.234, -2.931], [0.0, 7.276, -1.897], [-3.038, 7.276, -1.897], [3.038, 7.276, -1.897], [0.0, 1.469, -1.897], [-1.519, 4.288, -1.087], [1.519, 10.096, -1.087], [1.519, 4.288, -1.087], [-1.519, 10.096, -1.087], [0.0, 3.079, -1.02], [-3.038, 3.079, -1.02], [3.038, 3.079, -1.02], [0.0, 8.886, -1.02], [0.0, 5.69, -0.913], [-3.038, 5.69, -0.913], [3.038, 5.69, -0.913], [0.0, 11.498, -0.913], [-1.519, 4.504, 0.913], [-4.557, 4.504, 0.913], [1.519, 4.504, 0.913], [4.557, 4.504, 0.913], [-1.519, 7.116, 1.02], [-4.557, 7.116, 1.02], [1.519, 7.116, 1.02], [4.557, 7.116, 1.02], [0.0, 5.907, 1.087], [-3.038, 5.907, 1.087], [3.038, 5.907, 1.087], [0.0, 0.099, 1.087], [-1.519, 2.918, 1.897], [1.519, 8.726, 1.897], [1.519, 2.918, 1.897], [-1.519, 8.726, 1.897], [0.0, 2.961, 2.931], [-3.038, 2.961, 2.931], [3.038, 2.961, 2.931], [0.0, 8.769, 2.931], [0.0, 5.772, 3.02], [-3.038, 5.772, 3.02], [3.038, 5.772, 3.02], [0.0, 11.58, 3.02], [1.519, 5.814, 4.054], [-1.519, 5.814, 4.054], [4.557, 5.814, 4.054], [-4.557, 5.814, 4.054], [0.0, 2.826, 4.864], [3.038, 8.634, 4.864], [-3.038, 8.634, 4.864], [0.0, 8.634, 4.864], [1.519, 1.616, 4.931], [-1.519, 1.616, 4.931], [-1.519, 7.424, 4.931], [1.519, 7.424, 4.931], [1.52, 4.236, 5.067], [-1.52, 4.235, 5.067], [-1.52, 10.043, 5.066], [1.52, 10.043, 5.065], [0.001, 3.045, 6.896], [3.041, 3.048, 6.902], [-3.043, 3.052, 6.902], [0.002, 8.849, 6.906], [0.005, 11.471, 6.99], [-0.008, 5.678, 6.996], [-3.033, 5.659, 7.027], [3.032, 5.652, 7.038], [4.564, 4.455, 7.024], [1.503, 4.458, 7.028], [-4.56, 4.454, 7.027], [-1.513, 4.455, 7.029], [-3.018, 7.281, 7.865], [0.012, 1.462, 7.857], [3.02, 7.282, 7.865], [-0.007, 7.271, 7.888], [4.557, 7.27, 8.903], [-4.54, 7.255, 8.931], [1.513, 7.319, 8.957], [-1.524, 7.316, 8.976], [1.479, 4.328, 8.977], [-1.504, 4.347, 8.986], [-1.492, 10.116, 8.983], [1.51, 10.157, 9.0], [3.029, 4.425, 9.91], [-3.028, 4.468, 9.95], [0.007, 10.065, 10.021], [-0.012, 4.332, 10.056], [4.568, 7.24, 10.803], [1.519, 1.502, 10.83], [1.483, 7.146, 10.887], [-0.004, 2.702, 10.939], [3.036, 5.952, 10.958], [-1.464, 7.258, 10.911], [3.073, 8.66, 10.946], [-0.005, 5.932, 11.005], [6.035, 5.853, 11.025], [-3.007, 5.972, 11.056], [2.975, 2.914, 11.028], [0.019, 8.569, 11.123], [-2.95, 2.966, 12.799], [-4.505, 7.207, 12.865], [4.414, 7.243, 12.904], [-1.65, 7.498, 12.927], [1.757, 7.4, 12.942], [-1.555, 4.112, 13.31], [6.056, 5.834, 13.251], [2.734, 3.182, 13.235], [1.622, 10.044, 13.329], [-2.833, 5.812, 13.582], [0.049, 8.388, 13.883], [4.464, 4.394, 14.07], [1.457, 4.682, 14.368], [3.029, 6.271, 14.321], [-0.308, 3.812, 14.678], [-3.434, 7.362, 15.045], [-0.884, 5.843, 15.474], [5.468, 6.162, 15.526], [1.407, 7.296, 15.586], [3.778, 8.033, 15.651], [-3.22, 5.017, 15.725], [0.479, 9.594, 15.726], [-1.306, 8.157, 15.813], [3.117, 5.691, 16.367], [-1.386, 10.076, 16.695], [2.489, 3.233, 16.964], [1.052, 5.326, 16.776], [-2.543, 6.742, 16.871], [2.22, 9.017, 16.858], [-0.394, 1.947, 16.93], [2.801, 4.916, 18.284], [-4.558, 7.139, 18.041], [0.399, 9.54, 18.113], [-0.721, 6.052, 18.068], [-2.084, 2.558, 18.161], [-3.213, 4.917, 18.172], [1.629, 7.163, 18.105], [0.346, 3.691, 18.151], [5.198, 5.966, 18.155], [-1.87, 8.416, 18.237], [-1.413, 4.305, 19.447], [3.442, 6.595, 19.49], [2.251, 3.118, 19.342], [-5.078, 5.469, 19.445], [-0.155, 7.787, 19.459], [0.435, 3.707, 20.677], [5.264, 6.026, 20.739], [-2.012, 8.38, 20.695], [-3.256, 4.88, 20.679], [1.649, 7.209, 20.697], [0.394, 9.541, 20.744], [-0.788, 6.042, 20.711], [-1.996, 2.557, 20.744], [2.866, 4.821, 20.76], [-4.468, 7.218, 20.728], [2.249, 8.956, 21.985], [1.034, 5.457, 21.968], [-0.197, 2.0, 22.058], [-1.396, 10.062, 22.094], [-2.637, 6.61, 21.956], [-2.117, 2.553, 23.274], [2.787, 4.836, 23.296], [-4.419, 7.139, 23.272], [0.588, 9.552, 23.264], [-0.801, 6.06, 23.242], [-2.139, 8.269, 23.289], [-3.23, 4.916, 23.304], [1.624, 7.174, 23.297], [0.473, 3.82, 23.261], [5.275, 6.055, 23.247]]}, "structure_relaxed_in_r2scan": {"lattice_angstrom": [[6.077, 5.808, 0.0], [-6.077, 5.808, 0.0], [-0.627, -2.31, 39.304]], "species": ["Er", "Er", "Er", "H", "H", "Er", "Er", "H", "H", "H", "H", "H", "H", "H", "H", "O", "O", "Er", "Er", "Er", "Er", "O", "Er", "O", "O", "O", "O", "O", "O", "Ga", "Ga", "Ga", "Ga", "Ga", "Ga", "O", "O", "O", "O", "O", "O", "O", "O", "Ga", "Ga", "Ga", "Ga", "Ga", "Ga", "O", "Ga", "O", "Ga", "O", "O", "O", "O", "O", "O", "O", "O", "O", "O", "O", "O", "O", "O", "Ga", "Ga", "Ga", "Ga", "Ga", "Ga", "Ga", "Ga", "O", "O", "O", "O", "O", "O", "O", "O", "Ga", "Ga", "Ga", "Ga", "Ga", "Ga", "Ga", "Ga", "O", "O", "O", "O", "O", "O", "O", "O", "O", "O", "O", "O", "O", "O", "O", "O", "Ga", "Ga", "Ga", "Ga", "Ga", "Ga", "Ga", "Ga", "O", "O", "O", "O", "O", "O", "O", "O", "Ga", "Ga", "Ga", "Ga", "Ga", "Ga", "Ga", "Ga", "O", "O", "O", "O", "O", "O", "O", "O", "O", "O", "O", "O", "O", "O", "O", "O", "Ga", "Ga", "Ga", "Ga", "Ga", "Ga", "Ga", "Ga", "O", "O", "O", "O", "O", "O", "O", "O", "Ga", "Ga", "Ga", "Ga", "Ga", "Ga", "Ga", "O", "O", "Ga", "O", "O", "O", "O", "O", "O", "Ga", "O", "O", "O", "O", "O", "Er", "Er", "O", "Er", "Er", "O", "O", "Er", "Ga", "H", "H", "H", "H", "H", "H", "H", "H", "H", "Er", "H", "Er", "Er", "Er", "Er", "H", "H", "H", "H", "H", "H", "H", "H", "H", "H", "Er", "Er", "Er", "Er", "Er", "H", "H", "H", "H", "H", "H", "H", "H", "H", "H", "Er", "Er", "Er", "Er", "Er", "H", "H", "H", "H", "H", "H", "H", "H", "H", "H"], "cartesian_positions_angstrom": [[-0.738, 6.666, -15.127], [0.434, 10.123, -15.135], [-2.012, 3.05, -15.084], [0.453, 4.559, -15.171], [-0.508, 0.573, -15.189], [2.762, 5.339, -14.964], [1.564, 2.057, -14.95], [4.72, 4.773, -13.958], [-2.696, 7.163, -13.88], [-1.477, 5.026, -13.906], [3.546, 7.012, -13.805], [-3.701, 3.768, -13.84], [0.979, 6.216, -13.798], [-0.17, 8.44, -13.748], [-4.952, 5.886, -13.809], [-0.326, 2.551, -13.675], [2.211, 3.706, -13.42], [5.341, 6.43, -12.822], [0.278, 4.44, -12.832], [-3.16, 5.473, -12.675], [2.873, 3.006, -11.398], [-1.609, 7.19, -11.309], [0.103, 8.625, -11.471], [-4.482, 6.843, -11.453], [4.706, 4.564, -11.288], [-1.631, 4.349, -11.205], [1.804, 7.426, -11.056], [-4.288, 4.24, -11.075], [-1.442, 1.615, -10.903], [-2.946, 2.853, -10.666], [0.078, 2.86, -10.579], [1.605, 5.675, -10.289], [-1.451, 5.866, -10.006], [-4.508, 5.72, -9.961], [4.544, 5.773, -9.894], [0.077, 5.856, -9.038], [2.979, 2.922, -9.056], [-0.026, 8.726, -9.074], [3.007, 5.883, -8.97], [-2.979, 5.876, -8.977], [0.049, 0.079, -8.978], [-3.004, 2.956, -8.808], [-0.033, 2.885, -8.728], [-1.541, 8.72, -8.012], [1.43, 8.71, -7.931], [1.584, 2.943, -7.829], [-1.544, 2.944, -7.684], [0.023, 5.778, -7.082], [3.03, 5.734, -7.048], [4.557, 4.514, -7.074], [-3.031, 5.761, -7.029], [-4.558, 4.522, -7.032], [0.009, 11.521, -7.024], [1.528, 4.536, -6.942], [-1.506, 4.583, -6.917], [-1.521, 7.182, -6.923], [1.503, 7.164, -6.888], [-4.531, 7.146, -6.874], [4.556, 7.116, -6.842], [-3.04, 5.968, -5.042], [0.008, 0.147, -5.052], [-0.001, 5.976, -5.048], [3.04, 5.962, -5.049], [-3.038, 8.578, -4.931], [0.0, 2.77, -4.931], [0.0, 8.578, -4.931], [3.038, 8.578, -4.931], [-1.519, 7.369, -4.864], [1.519, 1.561, -4.864], [1.519, 7.369, -4.864], [-1.519, 1.561, -4.864], [-3.038, 4.38, -4.054], [0.0, 10.188, -4.054], [0.0, 4.38, -4.054], [3.038, 4.38, -4.054], [-1.519, 4.423, -3.02], [-4.557, 4.423, -3.02], [1.519, 4.423, -3.02], [4.557, 4.423, -3.02], [-1.519, 7.234, -2.931], [-4.557, 7.234, -2.931], [1.519, 7.234, -2.931], [4.557, 7.234, -2.931], [0.0, 7.276, -1.897], [-3.038, 7.276, -1.897], [3.038, 7.276, -1.897], [0.0, 1.469, -1.897], [-1.519, 4.288, -1.087], [1.519, 10.096, -1.087], [1.519, 4.288, -1.087], [-1.519, 10.096, -1.087], [0.0, 3.079, -1.02], [-3.038, 3.079, -1.02], [3.038, 3.079, -1.02], [0.0, 8.886, -1.02], [0.0, 5.69, -0.913], [-3.038, 5.69, -0.913], [3.038, 5.69, -0.913], [0.0, 11.498, -0.913], [-1.519, 4.504, 0.913], [-4.557, 4.504, 0.913], [1.519, 4.504, 0.913], [4.557, 4.504, 0.913], [-1.519, 7.116, 1.02], [-4.557, 7.116, 1.02], [1.519, 7.116, 1.02], [4.557, 7.116, 1.02], [0.0, 5.907, 1.087], [-3.038, 5.907, 1.087], [3.038, 5.907, 1.087], [0.0, 0.099, 1.087], [-1.519, 2.918, 1.897], [1.519, 8.726, 1.897], [1.519, 2.918, 1.897], [-1.519, 8.726, 1.897], [0.0, 2.961, 2.931], [-3.038, 2.961, 2.931], [3.038, 2.961, 2.931], [0.0, 8.769, 2.931], [0.0, 5.772, 3.02], [-3.038, 5.772, 3.02], [3.038, 5.772, 3.02], [0.0, 11.58, 3.02], [1.519, 5.814, 4.054], [-1.519, 5.814, 4.054], [4.557, 5.814, 4.054], [-4.557, 5.814, 4.054], [0.0, 2.826, 4.864], [3.038, 8.634, 4.864], [-3.038, 8.634, 4.864], [0.0, 8.634, 4.864], [1.519, 1.616, 4.931], [-1.519, 1.616, 4.931], [-1.519, 7.424, 4.931], [1.519, 7.424, 4.931], [1.517, 4.231, 5.049], [-1.52, 4.23, 5.048], [-1.521, 10.039, 5.049], [1.518, 10.038, 5.047], [0.001, 3.038, 6.884], [3.039, 3.039, 6.884], [-3.044, 3.043, 6.886], [-0.005, 8.847, 6.89], [0.002, 11.476, 6.988], [-0.011, 5.677, 6.99], [-3.037, 5.664, 7.007], [3.032, 5.656, 7.008], [4.561, 4.452, 7.053], [1.506, 4.456, 7.052], [-4.563, 4.452, 7.049], [-1.517, 4.452, 7.047], [-3.025, 7.276, 7.897], [0.012, 1.462, 7.899], [3.022, 7.271, 7.894], [-0.02, 7.269, 7.918], [4.555, 7.27, 8.914], [-4.539, 7.257, 8.952], [1.507, 7.32, 8.942], [-1.535, 7.318, 8.984], [1.49, 4.314, 8.978], [-1.51, 4.345, 8.978], [-1.51, 10.118, 8.995], [1.504, 10.167, 8.998], [3.021, 4.393, 9.977], [-3.031, 4.46, 9.969], [-0.002, 10.082, 10.045], [-0.013, 4.322, 10.062], [4.564, 7.224, 10.857], [1.526, 1.501, 10.898], [1.474, 7.159, 10.912], [-0.009, 2.687, 10.912], [3.016, 5.974, 10.91], [-1.467, 7.258, 10.978], [3.054, 8.662, 10.944], [-0.005, 5.93, 10.973], [6.033, 5.844, 11.059], [-2.996, 5.974, 11.041], [2.961, 2.923, 11.122], [0.014, 8.555, 11.081], [-3.003, 2.973, 12.815], [-4.483, 7.163, 12.857], [4.404, 7.21, 12.858], [-1.62, 7.46, 12.946], [1.727, 7.4, 12.928], [-1.59, 4.097, 13.266], [6.062, 5.838, 13.327], [2.745, 3.099, 13.427], [1.596, 10.05, 13.316], [-2.82, 5.784, 13.619], [0.052, 8.367, 13.959], [4.479, 4.388, 14.006], [1.506, 4.679, 14.376], [3.025, 6.25, 14.281], [-0.358, 3.666, 14.619], [-3.372, 7.344, 15.024], [-0.882, 5.943, 15.349], [5.455, 6.17, 15.495], [1.417, 7.289, 15.527], [3.739, 8.008, 15.603], [-3.24, 5.032, 15.675], [0.467, 9.607, 15.7], [-1.339, 8.2, 15.774], [3.124, 5.626, 16.25], [-1.388, 10.09, 16.675], [2.533, 3.296, 16.853], [1.077, 5.317, 16.678], [-2.459, 6.688, 16.806], [2.239, 9.04, 16.822], [-0.408, 1.951, 16.888], [2.785, 4.948, 18.185], [-4.491, 7.142, 17.916], [0.398, 9.559, 18.022], [-0.676, 6.048, 17.955], [-2.082, 2.537, 18.06], [-3.219, 4.933, 18.074], [1.617, 7.166, 17.979], [0.387, 3.686, 18.044], [5.211, 5.99, 18.061], [-1.861, 8.425, 18.134], [-1.408, 4.28, 19.293], [3.416, 6.63, 19.378], [2.264, 3.138, 19.198], [-5.024, 5.469, 19.299], [-0.145, 7.799, 19.335], [0.447, 3.722, 20.485], [5.273, 6.026, 20.54], [-1.998, 8.391, 20.5], [-3.235, 4.884, 20.511], [1.634, 7.212, 20.533], [0.394, 9.563, 20.554], [-0.772, 6.038, 20.514], [-1.977, 2.57, 20.563], [2.874, 4.827, 20.56], [-4.461, 7.211, 20.55], [2.259, 8.966, 21.791], [1.052, 5.461, 21.747], [-0.208, 1.993, 21.792], [-1.38, 10.088, 21.847], [-2.635, 6.628, 21.715], [-2.082, 2.582, 22.979], [2.787, 4.825, 23.026], [-4.397, 7.159, 23.006], [0.553, 9.542, 22.954], [-0.794, 6.074, 22.983], [-2.085, 8.26, 23.004], [-3.23, 4.95, 23.045], [1.633, 7.177, 23.024], [0.46, 3.831, 22.982], [5.291, 6.059, 22.985]]}}], "notes_on_the_results": {"notes": ["in cell 1 one or more of the contact's atoms have at least four O neighbours, as in their oxide, which the mixed layer's thickness can miss; the barrier is that of this reacted interface", "in cell 1 the two interfaces together hold much more O than the semiconductor's formula gives, as the search could add and remove atoms; a real contact with less O to draw on could have another barrier", "at electron barriers under 0.31 eV the Fermi level is inside r²SCAN's own conduction band, whose electrons may hold the barrier up", "in its cell the two crystals have mixed, so the interface isn't abrupt: the barrier there is that of the mixed layer found, and not of the contact's own crystal and face, and the interface energy includes the heat of that reaction, as far as this thin cell and short search let it go", "the search could add or remove atoms at the chemical potentials given, as if from a reservoir, and the interface energy includes what that gained; had the two crystals been their only source, with pure elements left over, the same cells would give −0.65 J/m², or less if those elements reacted in turn", "the valence edge is the highest level on the k-mesh, without spin–orbit coupling, so the gap and the hole barrier may be a little over this method's converged values"]}, "run_times": ["structure search with the learned potential PET-MAD, 2 runs (249 to 261 atoms): 1,067 to 1,300 s each on 16 vCPUs (AMD EPYC, Intel Xeon).", "r²SCAN relaxation in our DFT code (249 atoms): 301 s on 16 vCPUs (AMD EPYC).", "r²SCAN single point in our DFT code (249 atoms): 682 s on 60 vCPUs (Intel Xeon)."]}